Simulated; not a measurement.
{"material": "Pnma Nb₂C(100) on Fm-3m Rh₂P(111)", "family": "joints between two conductors", "design": {"substrate": "Rh2P", "film": "Nb2C", "fit": 1}, "method": "One abrupt interface between two stoichiometric slabs in vacuum, at 0 K, with the film strained to the substrate. Indices are on the axes of each space group's standard setting. Each crystal was relaxed beforehand in r²SCAN+rVV10 in VASP. The learned potential PET-MAD ranked its faces and endings, and with D3 chose the arrangement, and but for magnetic metals and some other magnets set the film's thinning and inner displacements and each slab's far face, which DFT holds as they are. r²SCAN+rVV10 in our DFT code (PAW, 480 eV, dipole correction) relaxed up to 6 Å on each side of the interface, and the same atoms of each slab alone, for up to three pairs of endings. The values are those of the pair with the highest work of separation less the cost of its two cuts, which is the potential's less what the bare slabs gain in DFT.", "check_against_measurements": {"summary": "The works were compared with published values for 30 pairs. The 6 pairs of solid elements, whose values rest on estimated surface energies, were 0.27 J/m² off (root mean square), but the 24 of a metal on a carbide, nitride or boride, mostly measured as liquid drops and then raised by 28% (the median by which the solid metals' calculated surface energies exceed their liquids' measured surface tensions), were 1.3 J/m² too high on average, and their differences hardly beat predicting none (1.15 against 1.26 J/m²). The work functions of 41 faces, nearly all of elements, were 0.31 eV off, and 0.11 eV too low on average. Works between other compounds, and the distance, are unchecked. About a fifth of the library was added after this comparison: most of its magnets, ordered alloys and semimetals, every crystal of over 24 atoms, and those with Pr, Nd or a noble gas.", "properties": {"work of separation": {"bar": "missed, with an error in a change of 1.18 J/m², against a bar of 0.45 and 1.44 for predicting no change", "least_change_taken_as_resolved": "1.45 J/m²"}, "contact potential": {"bar": "missed, with an error in a change of 0.41 eV, against a bar of 0.30 and 0.82 for predicting no change", "least_change_taken_as_resolved": "0.45 eV"}}}, "warnings": ["Nothing tests how far the two crystals would react in time, or whether this interface could be grown. Other faces, endings or oxygen contents can give very different values."], "caution": "Some of these results are doubtful; see the notes after them.", "substrate": {"formula": "Rh2P", "space_group": "Fm-3m", "lattice_lengths_A": [5.498, 5.498, 5.498], "face": "(111)", "cells_in_the_ending": 1, "outer_planes_before_relaxing": "Rh, P at 0.8 Å, Rh at 1.6 Å", "on_the_relaxed_bare_face": "each element's outermost atom lies at a depth of 0.0 Å for Rh and 0.7 Å for P", "bare_work_function_eV": 4.68}, "film": {"formula": "Nb2C", "space_group": "Pnma", "lattice_lengths_A": [10.951, 3.088, 4.964], "face": "(100)", "cells_in_the_ending": 1, "outer_planes_before_relaxing": "Nb, C at 0.9 Å, Nb at 1.7 Å, Nb at 2.7 Å", "on_the_relaxed_bare_face": "each element's outermost atom lies at a depth of 0.0 Å for Nb and 0.6 Å for C", "note": "The lattice lengths are the unstrained crystal's, and the bare levels the strained film's.", "bare_work_function_eV": 3.54}, "fit": "6 cells of Nb₂C(100) on 7 of Rh₂P(111), with [03-1] along [2-31], in 91.6 Å² and 192 atoms; the film is strained by +3.6% and −3.8% in the plane and +0.0% along its normal", "values": {"work_of_separation_J_per_m2": 3.98, "shortest_distance_across_A": 2.09, "contact_potential_eV": -1.15}, "standard_errors": {"work_of_separation_J_per_m2": 0.11, "contact_potential_eV": 0.07, "shortest_distance_across_A": 0.01}, "definitions": {"work_of_separation_J_per_m2": "The energy to part the interface into two relaxed slabs, with the film still strained.", "shortest_distance_across_A": "The shortest distance between an atom of the substrate and one of the film.", "contact_potential_eV": "The film's work function less the substrate's, on the bare faces that join.", "standard_errors": "Rough allowances for tied endings, a field in a slab, charge in r²SCAN's bands or a semimetal's gap on the k-mesh. They aren't statistical, and leave out the method's own error."}, "search": ["the learned potential PET-MAD, with D3's dispersion, relaxed 48 placings of 2 pairs of endings, and has a work of separation of 4.16 J/m² for this one", "Rh₂P ends, before relaxing and in one cell of its face, in Rh, P at 0.8 Å, Rh at 1.6 Å", "Nb₂C ends, before relaxing and in one cell of its face, in Nb, C at 0.9 Å, Nb at 1.7 Å, Nb at 2.7 Å"], "other_endings": ["in the same DFT with Nb₂C ending in another arrangement of the same planes, which ranks 0.07 J/m² behind: contact potential −1.01 eV and work of separation 3.76 J/m², with a bare work function of 3.68 eV for Nb₂C and C–Rh nearest across (its joined cell's furthest atom, of Rh, moved 2.96 Å; less sure, for a rearranged joined cell and the start of a reaction or of mixing)", "another pair of endings ties with the first, in this ranking or in the potential's alone, so its values could have come first"], "bonding": "shortest distance across 2.09 Å (C–Rh, the film's atom first); contacts within 1.17 times their covalent radii and 0.7 Å of both atoms' shortest: C–Rh 5.5 per nm² at 2.09–2.20 Å, Nb–Rh 14.2 per nm² at 2.50–3.06 Å, Nb–P 12.0 per nm² at 2.53–3.15 Å", "structure": {"cell_A": [[-1.944, 10.1, 0.0], [-7.775, -6.734, 0.0], [0.0, 0.0, 40.96]], "symbols": "Rh P Rh Rh P Rh Rh P Rh Rh P Rh Rh P Rh Rh P Rh Rh P Rh Rh P Rh Rh P Rh Rh P Rh Rh P Rh Rh P Rh Rh P Rh Rh P Rh Rh P Rh Rh P Rh Rh P Rh Rh P Rh Rh P Rh Rh P Rh Rh P Rh Rh P Rh Rh P Rh Rh P Rh Rh P Rh Rh P Rh Rh P Rh Rh P Rh Nb C Nb Nb C Nb Nb C Nb Nb C Nb Nb C Nb Nb C Nb Nb C Nb Nb C Nb Nb C Nb Nb C Nb Nb C Nb Nb C Nb Nb C Nb Nb C Nb Nb C Nb Nb C Nb Nb C Nb Nb C Nb Nb C Nb Nb C Nb Nb C Nb Nb C Nb Nb C Nb Nb C Nb Nb C Nb Nb C Nb Nb C Nb Nb C Nb Nb C Nb Nb C Nb Nb C Nb Nb C Nb Nb C Nb Nb C Nb Nb C Nb Nb C Nb", "substrate_atoms": 84, "positions_from_the_learned_potential_A": [[-5.83, -1.13, 6.71], [-5.83, -3.37, 7.44], [-3.89, -2.25, 8.25], [-5.83, -3.37, 9.81], [-3.89, -2.24, 10.6], [-5.83, -1.12, 11.39], [-3.89, -2.27, 12.99], [-5.81, -1.14, 13.8], [-5.8, -3.36, 14.63], [-6.95, -1.79, 16.64], [-6.41, -3.64, 17.95], [-5.03, -0.39, 18.61], [-7.77, 2.24, 6.71], [-7.77, -0.0, 7.44], [-5.83, 1.12, 8.25], [-7.77, -0.0, 9.81], [-5.83, 1.12, 10.6], [-7.78, 2.24, 11.39], [-5.82, 1.08, 12.96], [-7.84, 2.26, 13.74], [-7.77, 0.04, 14.52], [-7.97, 2.42, 16.26], [-7.96, 0.24, 16.94], [-5.83, 0.73, 16.33], [-3.88, 2.24, 6.71], [-3.89, -0.0, 7.44], [-1.94, 1.12, 8.25], [-3.89, -0.0, 9.81], [-1.94, 1.12, 10.6], [-3.89, 2.24, 11.39], [-1.95, 1.13, 12.95], [-3.88, 2.23, 13.68], [-3.88, -0.01, 14.56], [-3.79, 2.41, 15.98], [-3.64, 0.28, 16.92], [-4.14, 2.32, 18.61], [-5.83, 5.61, 6.71], [-5.83, 3.36, 7.44], [-3.89, 4.49, 8.25], [-5.83, 3.37, 9.81], [-3.89, 4.49, 10.6], [-5.83, 5.61, 11.39], [-3.91, 4.49, 12.99], [-5.84, 5.57, 13.85], [-5.92, 3.27, 14.49], [-4.49, -2.86, 17.15], [-5.84, 3.04, 16.98], [-5.21, 5.07, 16.27], [-7.77, -4.49, 6.71], [-9.72, 3.36, 7.44], [-7.77, 4.49, 8.25], [-9.72, 3.37, 9.81], [-7.78, 4.49, 10.6], [-7.78, -4.49, 11.39], [-7.79, 4.5, 12.98], [-7.73, -4.44, 13.78], [-0.09, 0.03, 14.53], [-7.84, -4.44, 16.27], [-0.3, 0.02, 16.79], [-8.76, 4.2, 18.41], [-1.94, 5.61, 6.71], [-1.94, 3.36, 7.44], [-7.77, -2.25, 8.25], [-1.94, 3.37, 9.81], [-7.78, -2.24, 10.6], [-1.94, 5.61, 11.39], [-7.73, -2.22, 12.96], [-1.94, 5.63, 13.72], [-1.87, 3.41, 14.47], [-1.86, 5.66, 16.1], [-1.98, 3.47, 16.8], [-3.18, 4.95, 18.41], [-1.94, -1.13, 6.71], [-3.89, 6.73, 7.44], [-1.94, 7.85, 8.25], [-3.89, 6.73, 9.81], [-1.94, 7.86, 10.6], [-1.94, -1.12, 11.39], [-1.96, 7.87, 12.96], [-1.98, -1.14, 13.74], [-3.88, 6.74, 14.55], [-2.06, -1.23, 16.31], [-3.77, 6.68, 16.91], [-2.07, 7.89, 18.21], [-4.06, 2.35, 34.25], [-2.31, 3.32, 33.67], [-6.46, 3.18, 32.81], [-3.48, 3.72, 31.72], [-7.54, 3.55, 30.92], [-5.82, 4.53, 30.05], [-3.88, 2.29, 29.04], [-4.63, 4.12, 28.17], [-6.34, 3.15, 27.31], [-3.47, 3.73, 26.31], [-5.18, 2.76, 25.45], [-5.93, 4.6, 24.58], [-3.99, 2.35, 23.6], [-2.26, 3.32, 22.71], [-6.39, 3.17, 21.84], [-3.44, 3.71, 20.89], [-7.49, 3.57, 19.98], [-5.93, 4.67, 19.03], [-3.09, 5.16, 34.25], [-1.34, 6.12, 33.67], [-5.49, 5.99, 32.81], [-2.51, 6.53, 31.72], [-4.62, -3.74, 30.92], [-4.85, 7.34, 30.05], [-2.91, 5.09, 29.04], [-3.66, 6.92, 28.17], [-5.37, 5.95, 27.31], [-2.5, 6.54, 26.31], [-4.21, 5.57, 25.45], [-4.96, 7.4, 24.58], [-2.99, 5.15, 23.6], [-1.3, 6.13, 22.68], [-5.36, 5.96, 21.92], [-2.46, 6.51, 20.81], [-4.52, -3.71, 20.14], [-4.9, 7.42, 19.14], [-2.12, 7.96, 34.25], [-8.15, 2.2, 33.67], [-2.58, -1.3, 32.81], [-9.32, 2.6, 31.72], [-3.65, -0.93, 30.92], [-1.94, 0.04, 30.05], [-1.94, 7.9, 29.04], [-0.74, -0.37, 28.17], [-2.45, -1.34, 27.31], [-9.3, 2.61, 26.31], [-3.24, 8.37, 25.45], [-2.04, 0.11, 24.58], [-2.05, 7.96, 23.57], [-8.12, 2.21, 22.67], [-2.46, -1.31, 21.88], [-9.27, 2.6, 20.78], [-3.62, -0.89, 20.08], [-2.04, 0.09, 19.02], [-5.03, -0.46, 34.25], [-3.29, 0.51, 33.67], [-7.43, 0.38, 32.81], [-4.46, 0.92, 31.72], [-8.51, 0.75, 30.92], [-6.8, 1.73, 30.05], [-4.85, -0.52, 29.04], [-5.6, 1.31, 28.17], [-7.31, 0.34, 27.31], [-4.45, 0.93, 26.31], [-6.16, -0.04, 25.45], [-6.9, 1.79, 24.58], [-4.96, -0.46, 23.6], [-3.22, 0.52, 22.73], [-7.36, 0.38, 21.85], [-4.4, 0.92, 20.93], [-8.55, 0.76, 19.97], [-6.9, 1.74, 18.99], [-8.92, 4.03, 34.25], [-7.17, 5.0, 33.67], [-1.6, 1.5, 32.81], [-6.4, -4.69, 31.72], [-2.68, 1.87, 30.92], [-0.97, 2.85, 30.05], [-8.74, 3.97, 29.04], [-7.54, -4.3, 28.17], [-1.48, 1.46, 27.31], [-6.39, -4.68, 26.31], [-0.32, 1.08, 25.45], [-1.07, 2.91, 24.58], [-8.85, 4.03, 23.57], [-7.13, 5.0, 22.7], [-1.51, 1.5, 21.87], [-6.29, -4.64, 20.84], [-2.66, 1.86, 20.05], [-1.06, 2.87, 19.06], [-6.0, -3.26, 34.25], [-4.26, -2.29, 33.67], [-8.41, -2.43, 32.81], [-5.43, -1.89, 31.72], [-1.7, 4.68, 30.92], [-7.77, -1.08, 30.05], [-5.82, -3.32, 29.04], [-6.57, -1.49, 28.17], [-8.29, -2.47, 27.31], [-5.42, -1.88, 26.31], [-7.13, -2.85, 25.45], [-7.88, -1.01, 24.58], [-5.93, -3.27, 23.6], [-4.19, -2.29, 22.73], [-8.31, -2.44, 21.86], [-5.33, -1.92, 20.91], [-1.72, 4.67, 19.98], [-7.78, -1.07, 19.14]], "relaxed_positions_A": [[-5.83, -1.13, 6.71], [-5.83, -3.37, 7.44], [-3.89, -2.25, 8.25], [-5.83, -3.37, 9.81], [-3.89, -2.24, 10.6], [-5.83, -1.12, 11.39], [-3.9, -2.29, 12.98], [-5.81, -1.16, 13.8], [-5.81, -3.37, 14.65], [-6.91, -1.78, 16.67], [-6.42, -3.63, 17.97], [-5.06, -0.4, 18.66], [-7.77, 2.24, 6.71], [-7.77, -0.0, 7.44], [-5.83, 1.12, 8.25], [-7.77, -0.0, 9.81], [-5.83, 1.12, 10.6], [-7.78, 2.24, 11.39], [-5.81, 1.07, 12.97], [-7.83, 2.24, 13.76], [-7.75, 0.03, 14.54], [-7.95, 2.44, 16.32], [-7.97, 0.25, 17.0], [-5.84, 0.74, 16.33], [-3.88, 2.24, 6.71], [-3.89, -0.0, 7.44], [-1.94, 1.12, 8.25], [-3.89, -0.0, 9.81], [-1.94, 1.12, 10.6], [-3.89, 2.24, 11.39], [-1.95, 1.12, 12.96], [-3.88, 2.23, 13.69], [-3.86, -0.07, 14.59], [-3.75, 2.33, 15.99], [-3.7, 0.18, 16.92], [-4.15, 2.38, 18.64], [-5.83, 5.61, 6.71], [-5.83, 3.36, 7.44], [-3.89, 4.49, 8.25], [-5.83, 3.37, 9.81], [-3.89, 4.49, 10.6], [-5.83, 5.61, 11.39], [-3.91, 4.49, 13.0], [-5.84, 5.57, 13.88], [-5.91, 3.28, 14.53], [-4.44, -2.9, 17.17], [-5.79, 3.01, 17.0], [-5.11, 5.04, 16.35], [-7.77, -4.49, 6.71], [-9.72, 3.36, 7.44], [-7.77, 4.49, 8.25], [-9.72, 3.37, 9.81], [-7.78, 4.49, 10.6], [-7.78, -4.49, 11.39], [-7.79, 4.49, 12.98], [-7.72, -4.46, 13.78], [-0.09, 0.03, 14.56], [-7.85, -4.44, 16.32], [-0.26, 0.03, 16.83], [-8.84, 4.2, 18.53], [-1.94, 5.61, 6.71], [-1.94, 3.36, 7.44], [-7.77, -2.25, 8.25], [-1.94, 3.37, 9.81], [-7.78, -2.24, 10.6], [-1.94, 5.61, 11.39], [-7.72, -2.23, 12.97], [-1.93, 5.63, 13.73], [-1.85, 3.39, 14.48], [-1.82, 5.64, 16.12], [-2.0, 3.47, 16.83], [-3.14, 5.06, 18.49], [-1.94, -1.13, 6.71], [-3.89, 6.73, 7.44], [-1.94, 7.85, 8.25], [-3.89, 6.73, 9.81], [-1.94, 7.86, 10.6], [-1.94, -1.12, 11.39], [-1.96, 7.87, 12.97], [-1.97, -1.15, 13.73], [-3.88, 6.75, 14.58], [-2.03, -1.22, 16.38], [-3.71, 6.7, 16.93], [-2.06, 7.94, 18.32], [-4.1, 2.37, 34.3], [-2.35, 3.34, 33.73], [-6.5, 3.2, 32.86], [-3.52, 3.74, 31.77], [-7.58, 3.57, 30.98], [-5.86, 4.55, 30.11], [-3.92, 2.31, 29.1], [-4.67, 4.14, 28.23], [-6.38, 3.16, 27.36], [-3.51, 3.75, 26.37], [-5.22, 2.78, 25.51], [-5.97, 4.62, 24.64], [-4.03, 2.37, 23.63], [-2.29, 3.34, 22.76], [-6.4, 3.18, 21.89], [-3.45, 3.73, 20.92], [-7.5, 3.59, 20.02], [-5.91, 4.65, 19.07], [-3.13, 5.17, 34.3], [-1.38, 6.14, 33.73], [-5.53, 6.01, 32.86], [-2.55, 6.55, 31.77], [-4.66, -3.72, 30.98], [-4.89, 7.36, 30.11], [-2.95, 5.11, 29.1], [-3.7, 6.94, 28.23], [-5.41, 5.97, 27.36], [-2.54, 6.56, 26.37], [-4.25, 5.59, 25.51], [-5.0, 7.42, 24.64], [-3.03, 5.17, 23.64], [-1.33, 6.15, 22.73], [-5.38, 5.97, 21.96], [-2.47, 6.52, 20.87], [-4.53, -3.72, 20.16], [-4.89, 7.42, 19.17], [-2.16, 7.98, 34.3], [-8.19, 2.22, 33.73], [-2.61, -1.28, 32.86], [-9.36, 2.62, 31.77], [-3.69, -0.91, 30.98], [-1.98, 0.06, 30.11], [-1.98, 7.92, 29.1], [-0.78, -0.35, 28.23], [-2.49, -1.32, 27.36], [-9.34, 2.63, 26.37], [-3.28, 8.39, 25.51], [-2.08, 0.13, 24.64], [-2.09, 7.98, 23.61], [-8.15, 2.22, 22.72], [-2.49, -1.3, 21.94], [-9.27, 2.61, 20.83], [-3.62, -0.89, 20.1], [-2.06, 0.1, 19.04], [-5.07, -0.44, 34.3], [-3.33, 0.53, 33.73], [-7.47, 0.4, 32.86], [-4.5, 0.94, 31.77], [-8.55, 0.77, 30.98], [-6.84, 1.75, 30.11], [-4.89, -0.5, 29.1], [-5.64, 1.33, 28.23], [-7.35, 0.36, 27.36], [-4.48, 0.95, 26.37], [-6.2, -0.02, 25.51], [-6.94, 1.81, 24.64], [-5.0, -0.44, 23.63], [-3.26, 0.54, 22.77], [-7.36, 0.38, 21.92], [-4.4, 0.93, 20.94], [-8.54, 0.76, 20.03], [-6.89, 1.72, 19.04], [-8.96, 4.05, 34.3], [-7.21, 5.02, 33.73], [-1.64, 1.52, 32.86], [-6.44, -4.68, 31.77], [-2.72, 1.89, 30.98], [-1.01, 2.87, 30.11], [-8.78, 3.99, 29.1], [-7.58, -4.28, 28.23], [-1.52, 1.48, 27.36], [-6.43, -4.66, 26.37], [-0.36, 1.1, 25.51], [-1.11, 2.93, 24.64], [-8.89, 4.05, 23.61], [-7.15, 5.01, 22.76], [-1.53, 1.51, 21.92], [-6.29, -4.63, 20.9], [-2.66, 1.87, 20.07], [-1.06, 2.89, 19.11], [-6.04, -3.24, 34.3], [-4.3, -2.27, 33.73], [-8.45, -2.41, 32.86], [-5.47, -1.87, 31.77], [-1.74, 4.7, 30.98], [-7.81, -1.06, 30.11], [-5.86, -3.31, 29.1], [-6.61, -1.48, 28.23], [-8.33, -2.45, 27.36], [-5.46, -1.86, 26.37], [-7.17, -2.83, 25.51], [-7.91, -0.99, 24.64], [-5.97, -3.24, 23.63], [-4.22, -2.27, 22.77], [-8.34, -2.42, 21.92], [-5.34, -1.92, 20.93], [-1.71, 4.68, 20.03], [-7.78, -1.05, 19.17]], "largest_force_eV_per_A": 0.06}, "notes_on_the_results": {"warnings": ["The joined cell has rearranged, moving an atom of Rh in Rh₂P by 3.3 Å, and another search could end elsewhere.", "The crystals have begun to react or mix, and the values include that. These atoms have lost at least half of their shortest bonds to their own crystal, and are bonded to the other: 2 Rh of Rh₂P (from P to Nb) and 1 Rh of Rh₂P (from P to C)."]}, "run_times": ["structure search with the learned potential PET-MAD and D3 (192 atoms): 585 s on 16 vCPUs (Intel Xeon).", "r²SCAN+rVV10 relaxation of a slab in our DFT code, 5 runs (84 to 192 atoms): 168 to 1,264 s each on 16 vCPUs (Intel Xeon).", "r²SCAN+rVV10 single point of a slab in our DFT code, 2 runs (192 atoms): 247 to 503 s each on 60 vCPUs (AMD EPYC, Intel Xeon).", "r²SCAN+rVV10 single point of a slab in our DFT code, 3 runs (84 to 108 atoms): 113 to 281 s each on 16 vCPUs (Intel Xeon)."]}